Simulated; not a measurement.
{"property": "adsorption energy", "adsorbate": "SiH(NMe2)3", "adsorbate_name": "tris(dimethylamino)silane", "adsorbate_formula": "C6H19N3Si", "surface": "bare Cu(111)", "series": ["Adsorption of the dimethylaminosilanes on bare Cu(111), changing the number of amino groups", "Adsorption of SiH(NMe2)3 on the close-packed faces of bare metals, changing the metal", "Adsorption of SiH(NMe2)3 on the metals, nitrides and oxides that meet in selective deposition, changing the surface"], "definition": "The energy of the slab with one adsorbate, less those of the relaxed clean slab and the free adsorbate, so that a negative one means binding. It has no zero-point, thermal or spin–orbit term.", "method": "Plane-wave PAW DFT, with a dipole correction and Gaussian smearing of 0.2 eV, extrapolated to none. r²SCAN+rVV10 relaxed the slabs at a cutoff of 570 eV with a shifted 2×2 mesh, and their energies are single points with a shifted 4×4 mesh. rev-vdW-DF2 and vdW-DF2 each relaxed the lowest structure and its references again, with no search of its own (so a looser form may be lower in it) and with the slab scaled to its own lattice, at 510 eV (570 for vdW-DF2). The free adsorbate is in a box, at Γ with 0.01 eV of smearing, relaxed from a conformer that the learned potential OrbMol chose. The DFT code's cutoffs are the middle of a smooth edge, and its single points have its search for lower electronic states. The slab's runs have no spin.", "slab": "The slab was cut from the bulk crystal, with 4 atomic layers. The lowest 2 are held at the bulk's places. Its cell has 64 Cu, and one adsorbate on one side, which is 1.14 per nm².", "search": "The learned potential PET-MAD with D3 and another learned potential proposed poses from 240 starts and 48 further moves. DFT took a few steps in 10 trials, and went on to relax 4. The search was for the whole molecule, and didn't look for its reactions, whose products may lie much lower. Starts were put in contact, so a barrier may lie between the gas and a structure here.", "known_errors": "Against 16 measured energies of NH₃ and small organic molecules on Cu, Ag, Au and Pt, r²SCAN+rVV10 failed our check. It missed them by 0.22 eV on average (31% of their mean), always binding too strongly, and changes between like cases by 0.22 eV (42%). The other methods' errors in the energies were 11% in rev-vdW-DF2, 34% in vdW-DF2 and 55% in RPBE (4 cases). None of those adsorbates had Si. Against the RPA on its own structures, on Cu, Ru, Mo and TiN, r²SCAN+rVV10 bound molecules more strongly by 0.42 eV on average (44%, in 38 cases), and atoms and radicals by 0.45 eV (12%, in 17). rev-vdW-DF2 did so by 21% and 13%. In 70 random cases, two searches that were at least as thorough as this one differed by over 0.05 eV in five (by up to 1.2 eV, or about 50%), and in a sixth only one of them found a minimum with the molecule whole. So a lower structure is missed in a few per cent or more. In 25 cases, 1.3 to 2 times the area moved the energy by 0.02 eV on average (1%), and 0.19 at most. On ten metallic faces two more held layers moved CO's and O's energies by 0.06 eV on average (2%), and by 0.13 at most.", "adsorption_energy_eV": {"r²SCAN+rVV10": -1.17, "rev-vdW-DF2": -0.91, "vdW-DF2": -0.68}, "agreement": "The 3 functionals agree on the sign. They span 0.49 eV, or 42% of r²SCAN+rVV10's value.", "log10_of_the_desorption_rate_per_s": {"about": "Only an estimate, which takes the binding energy for the barrier. Its prefactor of 1e16 per second is assumed, and could be off by two or three powers of ten. Each 0.1 eV of error in the energy is about another, and r²SCAN+rVV10 mostly binds too strongly, so the true rate is probably higher, and may lie outside the range. A reaction may come first.", "150 °C": {"r²SCAN+rVV10": 2, "range_over_the_functionals": [2, 8]}, "300 °C": {"r²SCAN+rVV10": 6, "range_over_the_functionals": [6, 10]}}, "in_r²SCAN+rVV10": {"geometry": {"about": "A bond here is a distance within 0.4 Å of the sum of two covalent radii, or 0.3 Å with H.", "binding": "1 of its H is bonded to 1 Cu of the surface.", "bonds_to_the_surface": {"adsorbate H (which had bonds to 1 Si) to surface Cu": {"ang": [1.7], "bond_index_ICOBI": [0.09]}}, "height_of_its_lowest_C_over_the_outermost_Cu_ang": 3.2, "its_most_changed_bonds_free_and_adsorbed_ang": {"Si–H": [[1.49, 1.572]], "Si–N": [[1.718, 1.703], [1.716, 1.704], [1.713, 1.703]]}, "largest_move_in_the_slab_but_for_H_ang": {"Cu": 0.08}, "shortest_distance_to_its_periodic_images_ang": 3.56}, "parts_of_the_energy_eV": {"straining_the_slab": 0.02, "straining_the_adsorbate": 0.21, "between_its_periodic_images_without_the_slab": -0.05, "joining_the_two_in_those_shapes": -1.35}, "rVV10's_term_within_the_whole_eV": -0.72, "bader_charges_e": {"net_on_the_adsorbate's_atoms": 0.08, "at_its_closest_bonds_before_and_after": {"adsorbate H (which had bonds to 1 Si)": [-0.72, -0.64], "surface Cu": [-0.03, 0.05]}}, "dipole_of_the_free_adsorbate_debye": 0.69, "work_function_clean_and_covered_eV": [4.93, 3.55], "d_band_centre_of_the_clean_site_from_the_fermi_level_eV": {"Cu": -2.6}, "other_relaxed_structures": [{"binding": "1 of its H is bonded to 1 Cu of the surface; 1 of its N is bonded to 1 Cu of the surface.", "closest_bonds": ["adsorbate H (which had bonds to 1 Si) to surface Cu, 1.82 Å", "adsorbate N (which had bonds to 2 C and 1 Si) to surface Cu, 2.25 Å"], "energy_from_the_same_zero_eV": -1.15}], "structure": {"about": "In Å, from the slab's nearest atom, with z along the outward normal.", "cell_ang": [[10.07, 0.0, 0.0], [-5.035, 8.721, 0.0], [0.0, 0.0, 27.0]], "adsorbate": ["Si 0.16 0.05 3.26", "H 0.18 0.04 1.69", "C 2.88 0.25 3.13", "N 1.73 -0.39 3.75", "C 2.06 -1.65 4.39", "H 3.63 0.51 3.88", "H 2.59 1.17 2.61", "H 3.36 -0.41 2.39", "H 1.18 -2.07 4.87", "H 2.83 -1.48 5.16", "H 2.46 -2.38 3.67", "C -1.02 -2.40 3.14", "N -1.01 -1.08 3.75", "C -2.28 -0.74 4.36", "H -0.06 -2.61 2.66", "H -1.80 -2.49 2.37", "H -1.20 -3.17 3.89", "H -3.10 -0.72 3.63", "H -2.21 0.24 4.84", "H -2.53 -1.48 5.13", "C -1.39 2.29 3.12", "N -0.24 1.64 3.72", "C 0.71 2.59 4.29", "H -2.05 1.56 2.65", "H -1.08 3.01 2.34", "H -1.97 2.84 3.87", "H 0.21 3.20 5.05", "H 1.53 2.06 4.77", "H 1.11 3.26 3.53"], "nearest_atoms_of_the_slab": ["Cu 0.00 0.00 0.00", "Cu -1.28 -2.19 -0.09", "Cu -1.27 2.20 -0.10", "Cu 2.53 0.00 -0.10", "Cu 0.00 4.37 -0.08", "Cu 1.26 2.20 -0.10", "Cu 5.04 0.00 -0.08", "Cu 1.26 -2.20 -0.09", "Cu 3.78 -2.19 -0.08", "Cu 3.77 2.19 -0.09", "Cu -2.53 4.36 -0.08", "Cu -3.79 -2.18 -0.07", "Cu -2.52 -4.36 -0.08", "Cu -2.54 0.00 -0.09", "Cu 0.00 -4.37 -0.09", "Cu -3.79 2.18 -0.09"]}}, "as_the_other_functionals_relaxed_it": {"rev-vdW-DF2": {"lattice_longer_by_percent": 1.3, "bond_from_its_H_to_Cu_ang": 1.75}, "vdW-DF2": {"lattice_longer_by_percent": 5.4, "binding": "Its H is near enough to the surface's Cu for a long or partial bond.", "distance_from_its_H_to_Cu_ang": 1.95}}, "orbital_levels_from_the_vacuum_eV": {"about": "An empty level within 1.2 eV of the vacuum is left out.", "r²SCAN+rVV10": {"free_adsorbate": {"highest_filled": -4.91}}}, "runs_below": "They are those on the slab with its adsorbate, and any that ran out of memory. The references' had like inputs, and are left out with their warnings. The first steps were stopped after six on purpose, which the DFT code can call a failure.", "run_times": ["relaxations with a learned potential, and not DFT (93 atoms): 27 s on one shared H100.", "search for poses with the learned potential PET-MAD-S 1.6.0 and D3 (93 atoms): 2,228 s on 16 vCPUs (AMD EPYC).", "r²SCAN+rVV10 first steps from several poses in the DFT code, 3 runs (93 atoms): 576 to 1,239 s each on 8 vCPUs (AMD EPYC).", "r²SCAN+rVV10 relaxation, 4 runs (93 atoms): 98 to 499 s each on 8 vCPUs (AMD EPYC).", "r²SCAN+rVV10 single point, 3 runs (93 atoms): 385 to 672 s each on 16 vCPUs (AMD EPYC, Intel Xeon).", "rev-vdW-DF2 relaxation (93 atoms): 255 s on 8 vCPUs (AMD EPYC).", "rev-vdW-DF2 single point (93 atoms): 116 s on 16 vCPUs (AMD EPYC).", "vdW-DF2 relaxation (93 atoms): 613 s on 8 vCPUs (AMD EPYC).", "vdW-DF2 single point (93 atoms): 147 s on 16 vCPUs (AMD EPYC)."]}